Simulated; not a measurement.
{"formula": "NaNH2", "space_group": "Fddd", "property": "spin–orbit splittings at the band edges", "method": {"name": "r²SCAN with spin–orbit coupling", "program": "dft", "known_error": "In our tests on 11 semiconductors with no atom heavier than tellurium, r²SCAN's split-off energies were typically 5% under the measured ones (in Carrier and Wei, arXiv:cond-mat/0403409), while its gaps are usually too narrow, and its spin splittings have had only one test against measurement (Sakano et al., arXiv:1205.3005)."}, "notes": ["The bands, and so the gap, were made self-consistent with spin–orbit coupling, with no atom moved.", "The crystal has an inversion, which with time reversal keeps every level twofold, so no band's spins are split.", "Coordinates of k are in the reciprocal axes of the conventional cell.", "The remaining notes are on the crystal's structure and ground state.", "The gap in r²SCAN is typically 20 to 30% too narrow, by our tests."], "values": {"r²SCAN_gap_without_the_coupling_eV": 2.4, "r²SCAN_gap_with_the_coupling_eV": 2.4, "valence_top_at": "near k = (0.4, 0, 0)", "conduction_bottom_at": "Γ", "valence_spin_splitting_meV": 0, "valence_spin_splitting_coefficient_α_eV_Å": 0, "conduction_spin_splitting_meV": 0, "conduction_spin_splitting_coefficient_α_eV_Å": 0}, "structure": {"origin_choice": 2, "cell": {"a": 7.846, "b": 9.015, "c": 10.182}, "sites": [["Na", "16g", 0.125, 0.125, 0.2721], ["N", "16e", 0.3661, 0.125, 0.125], ["H", "32h", 0.051, 0.3399, 0.8039]], "relaxed_in": "r²SCAN", "starting_structure": "a measured one, of the deuterated compound, from the Crystallography Open Database"}, "ground_state": {"method": "r²SCAN", "program": "dft", "energy_above_hull_meV_per_atom": 0, "magnetic_order": "none"}, "notes_on_the_results": {"notes": ["Without the coupling, neither edge is a threefold level that lies clear of the other bands, so no split-off energy is given."]}, "run_times": {"this_property": ["r²SCAN+SOC single point with band energies (16 atoms, 4×4×4 k-mesh, with a search for the band edges): 40 s on 16 vCPUs (AMD EPYC)."]}}